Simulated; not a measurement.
{"formula": "CrNiP", "space_group": "Pnma", "property": "magnetic moments under pressure", "method": {"name": "r²SCAN, from cells of slightly less and more volume with the shape and atoms relaxed, at 0 K", "program": "dft", "known_error": "In our tests of r²SCAN on three strongly magnetic metals, the net moment's fall with pressure was within 12% of the measured one in two of them, but three times too small in YFe₂, and in 29 crystals whose d ln m/d ln V was 1 or more, another meta-GGA found no magnetic order in half, and typically differed by a factor of two in the rest."}, "notes": ["r²SCAN can give V, Cr or Mn moments that are too large, or that the real metal lacks, and may then make it far too soft. In one test, on ten metals in which a third or more of the atoms were of those elements and had at least 1 μB, three bulk moduli were 24 to 43% below the measured ones, and the rest within 18%.", "The remaining notes are on the crystal's structure and ground state.", "r²SCAN can give a metal moments that are too large, or that the real one lacks, and can choose the wrong order.", "r²SCAN's large moments on Cr made several metals' volumes over 5% too large in our tests."], "values": {"log_moment_slope_with_log_volume": 0.66, "hydrostatic_bulk_modulus_GPa": 170}, "structure": {"cell": {"a": 5.942, "b": 3.519, "c": 6.795}, "sites": [["Cr", "4c", 0.0319, 0.25, 0.1711], ["Ni", "4c", 0.138, 0.25, 0.5629], ["P", "4c", 0.2581, 0.25, 0.8729]], "relaxed_in": "r²SCAN", "starting_structure": "a calculated one from the Materials Project"}, "ground_state": {"method": "r²SCAN", "program": "dft", "energy_above_hull_meV_per_atom": 0, "magnetic_order": "ferromagnetic"}, "notes_on_the_results": {"notes": ["With 2% less and more volume (steps of 0.02 in ln V), and the shape and atoms relaxed, in the same magnetic order, the pressure changes by +3.55 and −3.24 GPa, which is a bulk modulus of 170 GPa. Each 1% of volume changes a by 0.40%, b by 0.33% and c by 0.27%.", "The integral of the spin density's size, which is 1.16 μB per atom, changes by −1.29% when squeezed and by +1.37% when stretched, so d ln m/d ln V is 0.66. The net moment changes by −0.013 and +0.007 μB per formula unit."]}, "run_times": {"this_property": ["r²SCAN relaxation in a fixed cell, 6 runs (12 atoms, 600 k-points, spin-polarised): from 21 s (1 step) to 37 s (4 steps) on 16 vCPUs (AMD EPYC), summing to 2.8 min."]}}